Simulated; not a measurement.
{"formula": "Y3CoPd", "space_group": "P2_1/m", "property": "relaxed structure and formation energy", "method": {"name": "r²SCAN", "program": "dft", "known_error": "On magnetic metals in our tests, it missed measured formation enthalpies by 0.08 eV per atom and volumes by 2% on average. Its competing phases and elements may have used any of our builds. Put on one zero, their energies agreed within 0.13 meV per atom in nine of ten, but about one magnetic run in fifty ended in another state."}, "notes": ["A learned potential took the relaxation's first steps, and DFT finished it. No distortion of lower symmetry was looked for, except any that an order of spins or orbitals brings, so the crystal may be unstable against one.", "The hull is built from a list of measured and predicted phases of these elements, in the same method. Most of those were relaxed by a learned potential and then loosely by DFT, which in a few left the potential's cell as it was.", "In our tests the cohesive energies of 22 transition metals missed by 0.4 eV per atom on average, and a compound carries its elements' errors in proportion.", "The states at the Fermi level are averaged over about 0.1 eV.", "A label such as Y1 counts that element's sites, in the structure's order.", "The formation energy is relative to hcp Y (ferromagnetic in r²SCAN, unlike the real metal; the moments lower that metal by about 40 meV per Y atom), ferromagnetic fcc Co (lower in r²SCAN than its usual form) and fcc Pd (ferromagnetic in r²SCAN, unlike the real metal; the moments lower that metal by about 10 meV per Pd atom).", "Our list of phases has no other structure of this formula, so none was compared.", "r²SCAN puts the magnetic metals Cr, Fe and Co too low in energy beside many of their compounds, so one that has been made can seem unstable, most of all where that element is among its competing phases. In our tests, the formation energies of CoSb, Co₂P, Zr₂Co, HfCo₂, FeGe, FeSi and Cr₃Si lay about 0.1 to 0.2 eV per atom above measured ones, but those of Pt's alloys with Cr or Fe (CrPt₃, FePt, FePt₃ and Fe₃Pt) lay about as far below.", "r²SCAN can give a metal moments that are too large, or that the real one lacks, and can choose the wrong order."], "caution": "Some of these results are doubtful; see the notes after them.", "values": {"formation_energy_eV_per_atom": -0.393, "energy_above_hull_meV_per_atom": 30, "cohesive_energy_eV_per_atom": 4.63, "band_gap_eV": 0.0, "states_at_fermi_level_per_eV_per_atom": 0.71, "unenhanced_sommerfeld_coefficient_mJ_per_K2_per_mol_of_atoms": 1.68, "density_g_per_cm3": 5.96, "volume_Å3_per_atom": 24.07, "magnetic_order": "antiferromagnetic", "kind_of_order_is_decided_in_this_method": false, "net_moment_μB_per_formula_unit": 0.0, "dimensions_of_bonding": 3, "is_polar": false, "nearest_neighbours_Å": {"Co–Co": 2.21, "Y–Co": 2.83, "Y–Pd": 2.88}, "neighbours": {"Y1": "3 Co (1 at 2.83 and 2 at 3.01 Å), 2 Pd at 2.94 Å and 5 Y (1 at 3.54, 2 at 3.56 and 2 at 3.69 Å)", "Y2": "3 Co (2 at 2.99 and 1 at 3.05 Å), 3 Pd (2 at 3.00 and 1 at 3.62 Å) and 10 Y at 3.60 to 3.85 Å", "Y3": "3 Pd (2 at 2.88 and 1 at 3.50 Å, the nearest two 84° apart), 8 Y at 3.41 to 3.70 Å and 1 Co at 3.47 Å", "Y4": "3 Co (1 at 2.86 and 2 at 2.94 Å), 2 Pd at 2.99 Å and 5 Y (1 at 3.46, 2 at 3.53 and 2 at 3.62 Å)", "Y5": "3 Pd (1 at 2.99 and 2 at 3.04 Å), 3 Co (1 at 3.00 and 2 at 3.06 Å) and 8 Y at 3.52 to 3.85 Å", "Y6": "1 Co at 2.86 Å, 3 Pd (2 at 2.89 and 1 at 3.05 Å) and 7 Y at 3.50 to 3.56 Å", "Co1": "2 Co at 2.21 Å (122° apart) and 7 Y (6 at 2.83 to 3.00 and 1 at 3.47 Å)", "Co2": "2 Co at 2.21 Å (122° apart) and 7 Y at 2.86 to 3.06 Å", "Pd1 and Pd2": "8 Y (7 at 2.88 to 3.05 and 1 at 3.50 to 3.62 Å)"}, "shortest_distances_of_other_pairs_Å": {"Pd–Pd": 3.85}, "lowest_mixture_of_other_formulas": [{"formula": "YCo", "space_group": "R-3m", "share_of_atoms": 0.4, "formation_energy_eV_per_atom": -0.116, "structure_is_from": "the Materials Project"}, {"formula": "Y3Pd", "space_group": "Pnma", "share_of_atoms": 0.4, "formation_energy_eV_per_atom": -0.481, "structure_is_from": "the Materials Project"}, {"formula": "YPd", "space_group": "Cmcm", "share_of_atoms": 0.2, "formation_energy_eV_per_atom": -0.921, "structure_is_from": "the Materials Project"}], "energy_above_that_mixture_meV_per_atom": 30}, "structure": {"cell": {"a": 7.884, "b": 3.851, "c": 16.029, "beta": 98.43}, "sites": [["Y", "2e", 0.0196, 0.25, 0.6157], ["Y", "2e", 0.0359, 0.25, 0.1939], ["Y", "2e", 0.1693, 0.25, 0.9821], ["Y", "2e", 0.5492, 0.25, 0.1211], ["Y", "2e", 0.5714, 0.25, 0.7053], ["Y", "2e", 0.6538, 0.25, 0.459], ["Co", "2e", 0.2358, 0.25, 0.7727], ["Co", "2e", 0.7293, 0.25, 0.2898], ["Pd", "2e", 0.2655, 0.25, 0.4065], ["Pd", "2e", 0.7423, 0.25, 0.8848]], "relaxed_in": "r²SCAN", "before_relaxation": {"source": "a calculated one from the Alexandria database", "space_group": "P2_1/m", "cell": {"a": 7.697, "b": 3.897, "c": 8.292, "beta": 108.08}, "sites": [["Y", "2e", 0.0779, 0.25, 0.237], ["Y", "2e", 0.3069, 0.25, 0.9293], ["Y", "2e", 0.6544, 0.25, 0.4062], ["Co", "2e", 0.0576, 0.25, 0.5766], ["Pd", "2e", 0.6406, 0.25, 0.7961]]}}, "notes_on_the_results": {"notes": ["The crystal's relaxation began in space group P2_1/m with 10 atoms in the primitive cell, and didn't keep that symmetry.", "The magnetic order is undecided, since the lowest states are too close to rank with confidence.", "Against the structure on which the magnetic orders were first compared, the lowest one's relaxation strains the crystal by up to 2.8% and shifts atoms by up to 0.26 Å."]}, "run_times": {"relaxation_and_ground_state": ["The learned potential PET-OMat, first guess at the structure, which DFT may not use (10 atoms): 8 s on 4 vCPUs (Intel Xeon).", "r²SCAN single point, 2 runs (10 atoms): 17 s (180 k-points, light settings) and 33 s (40 k-points, spin-polarised) on 4 vCPUs (AMD EPYC).", "r²SCAN single point, 18 runs (spin-polarised): from 17 s (10 atoms, 200 k-points, light settings) to 2.4 min (40 atoms, 60 k-points, light settings) on 16 vCPUs (AMD EPYC), summing to 15 min.", "r²SCAN relaxation, 3 runs (spin-polarised): from 43 s (20 atoms, 84 k-points, 5 steps) to 3.5 min (40 atoms, 40 k-points, 9 steps) on 16 vCPUs (AMD EPYC), summing to 5.1 min.", "r²SCAN single point (20 atoms, 96 k-points, spin-polarised, light settings): 79 s on 16 vCPUs (AMD EPYC).", "r²SCAN single point with band energies (40 atoms, 96 k-points, bands at 95 k-points, spin-polarised): 4.1 min on 16 vCPUs (AMD EPYC).", "Together these used 6.8 vCPU-hours."]}}